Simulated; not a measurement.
{"formula": "TiSnS3", "space_group": "P2_1/m", "property": "plasma frequency and Fermi velocity", "method": {"name": "r²SCAN+rVV10", "program": "The DFT code and BoltzTraP2 26.3.1", "known_error": "In our tests on 28 metals, its plasma frequencies missed the measured ones by 13% in the median and were mostly too high, most of all in the magnets Fe and FeSn, at 1.7 and 2.6 times the measured."}, "notes": ["BoltzTraP2 interpolated the bands from 700 irreducible k-points. The sums over the Fermi surface are at 300 K, without spin–orbit coupling. The plasma frequency is Drude's, unscreened. All electrons are taken to have one mean free path λ, which isn't calculated. Correlations that make electrons heavier are left out."], "caution": "Some of these results are doubtful; see the notes after them.", "values": {"plasma_frequency_eV": 1.13, "rms_fermi_velocity_1e5_m_per_s": 2.22, "resistivity_times_mean_free_path_1e-16_ohm_m2": 101, "lowest_plasma_frequency_eV": 0.73, "highest_plasma_frequency_eV": 1.35, "resistivity_times_mean_free_path_along_best_axis_1e-16_ohm_m2": 76.2, "resistivity_times_mean_free_path_along_worst_axis_1e-16_ohm_m2": 181}, "structure": {"cell": {"a": 6.897, "b": 3.567, "c": 8.724, "beta": 92.36}, "sites": [["Ti", "2e", 0.0659, 0.25, 0.1779], ["Sn", "2e", 0.4469, 0.25, 0.7931], ["S", "2e", 0.0768, 0.25, 0.6799], ["S", "2e", 0.3577, 0.25, 0.3448], ["S", "2e", 0.7889, 0.25, 0.9862]], "relaxed_in": "r²SCAN+rVV10", "starting_structure": "a calculated one from the Alexandria database"}, "ground_state": {"method": "r²SCAN+rVV10", "program": "dft", "energy_above_hull_meV_per_atom": 85, "magnetic_order": "none"}, "notes_on_the_results": {"notes": ["The plasma frequency is 1.35 eV at 6° from a, 1.23 along b and 0.73 at 6° from the normal to the ab plane, with a root mean square of 1.13. On their own k-mesh, these sums have 0.21 states per eV and atom at the Fermi level.", "The resistivity times λ is 76.2 × 10⁻¹⁶ Ω m² along b, 90.8 at 8° from a and 181 at 8° from the normal to the ab plane, with a harmonic mean of 101.", "In this method it has few carriers, whose number rests on a slight overlap of the bands, so these figures are only rough.", "The remaining notes are on the crystal's structure and ground state.", "Another structure of this formula, one built by analogy with a form of HfSnS₃, in space group Pnma, lies 85 meV per atom below the crystal.", "The ground state's bands, in r²SCAN+rVV10, touch or overlap only slightly, and that functional can close a real gap."]}, "run_times": {"this_property": ["r²SCAN+rVV10 single point with band energies, 5 runs (10 atoms, 216 k-points): from 9 s (bands at 105 k-points) to 18 s (bands at 700 k-points) on 16 vCPUs (AMD EPYC), summing to 65 s.", "BoltzTraP2, band interpolation and Boltzmann transport, 3 runs (10 atoms, 4 bands): from 3 s (105 irreducible k-points) to 4 s (700 irreducible k-points) on 4 vCPUs (AMD EPYC), summing to 10 s.", "Together these used 18 vCPU-minutes."]}}